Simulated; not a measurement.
{"formula": "EuMnOsP2", "space_group": "I-4m2", "property": "Mössbauer parameters", "of": {"nucleus": "189Os"}, "method": {"name": "r²SCAN", "program": "dft", "known_error": "These runs use the DFT code's usual PAW data, as the ground state did."}, "notes": ["The parameters are for atoms at rest. Velocities are for the γ ray of 36.2 keV. The coupling is eQVzz, for the ground level's tabulated quadrupole moment Q of +860 mb (Stone, IAEA, INDC(NDS)-0833, 2021).", "The hyperfine field rests on the calculated magnetic order, leaves out its orbital and dipolar parts, which can be as large, and isn't given as a value. It has hardly been tested at this nucleus, and may be several times off.", "The isomer shift is against a source of ¹⁸⁹Ir, from the density at the nucleus by a straight line that is fitted to the measured shifts of 5 sites. So few sites, none of them in an alloy, make the known error itself unsure, and three of them are complex ions, which we calculated in salts of our own choice. We haven't compared this nucleus's calculated couplings with measured ones.", "Spin–orbit coupling is left out, which can move the gradients at and beside Eu and Os. In our tests it moved some heavy elements' by next to nothing, and Bi's in Bi₂Se₃ by over half.", "The gradients are those of the magnetic state, whose order, uneven filling of the orbitals or slight distortion can give a site a gradient or an asymmetry that the structure's symmetry forbids.", "The remaining notes are on the crystal's structure and ground state.", "r²SCAN puts Eu's filled 4f levels too high, which narrows the gap of a compound of divalent Eu or closes it, and its volume can be 5% too small.", "r²SCAN can give a metal moments that are too large, or that the real one lacks, and can choose the wrong order."], "caution": "The crystal's structure or ground state is in some doubt; see the notes after the results.", "structure": {"cell": {"a": 3.84, "c": 11.81}, "sites": [["Eu", "2a", 0, 0, 0], ["Mn", "2c", 0, 0.5, 0.25], ["Os", "2d", 0, 0.5, 0.75], ["P", "4e", 0, 0, 0.3642]], "relaxed_in": "r²SCAN", "starting_structure": "a calculated one from the Open Quantum Materials Database"}, "values": {"sites": {"Os": {"isomer_shift_mm_per_s": 0.21, "quadrupole_coupling_mm_per_s": 6.61, "Vzz_1e21_V_per_m2": 9.27, "asymmetry": 0.33, "Vzz_axis": "along c", "contact_hyperfine_field_T": null}}}, "ground_state": {"method": "r²SCAN", "program": "dft", "energy_above_hull_meV_per_atom": 51, "magnetic_order": "antiferromagnetic", "kind_of_order_is_decided_in_this_method": false}, "notes_on_the_results": {"notes": ["At Os the calculation gives a contact hyperfine field of size 34.8 T.", "By Löwdin's projections in the DFT code, Os's d orbitals hold 7.19 electrons, and dxy + dx²−y² − (dxz + dyz)/2 − dz² is −0.09, with z along the axis of Vzz. These counts move charge from anions to cations, so they compare only between sites with like neighbours, and to about 0.03 electron. A positive imbalance makes Vzz more positive, but uneven p orbitals, which aren't counted, often outweigh it.", "The remaining notes are on the crystal's structure and ground state.", "The crystal's relaxation moved far from the starting structure."]}, "run_times": {"this_property": ["r²SCAN single point with electric field gradients (10 atoms, 2,250 k-points, spin-polarised): 3.9 min on 16 vCPUs (Intel Xeon).", "r²SCAN single point with electric field gradients on a coarser k-mesh as a check (10 atoms, 1,056 k-points, spin-polarised): 2.2 min on 16 vCPUs (Intel Xeon).", "r²SCAN single point (10 atoms, 600 k-points, spin-polarised): 33 s on 16 vCPUs (AMD EPYC).", "Together these used 1.8 vCPU-hours."]}}